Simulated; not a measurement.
{"formula": "Li4FeHfO6", "space_group": "C2", "property": "effective masses", "method": {"name": "r²SCAN+U without spin–orbit coupling or phonons, as the bare bands' conductivity masses, averaged over each edge's carriers at 300 K", "program": "The DFT code and BoltzTraP2 26.3.1"}, "notes": ["A carrier's mass is the harmonic mean over directions.", "The distance to the next band is the least at one k-point, among the states within 0.1 eV of the edge.", "The moments are held in their order, which a real crystal may have lost at 300 K. Another order, even of nearly the same energy, can halve or double a heavy mass.", "These masses can depend strongly on the U, and with the same U two codes differed by a quarter in one of our tests. Real carriers in such a crystal may hop as small polarons, which are left out.", "The remaining notes are on the crystal's structure and ground state.", "In our tests on oxides, the gap in r²SCAN with a U missed measured ones by 0.5 eV on average, and was about as often too wide as too narrow.", "r²SCAN+U can choose the wrong magnetic order, or give one to a crystal that really has none."], "caution": "Some of these results are doubtful; see the notes after them.", "structure": {"cell": {"a": 5.111, "b": 9.076, "c": 5.07, "beta": 107.99}, "sites": [["Li", "2a", 0, 0, 0], ["Li", "2a", 0, 0.3096, 0], ["Li", "2a", 0, 0.682, 0], ["Li", "2b", 0, 0.1609, 0.5], ["Fe", "2b", 0, 0.8304, 0.5], ["Hf", "2b", 0, 0.5009, 0.5], ["O", "4c", 0.2303, 0.8319, 0.28], ["O", "4c", 0.2305, 0.6636, 0.7397], ["O", "4c", 0.2437, 0.9775, 0.7401]], "relaxed_in": "r²SCAN+U (U = 2.5 eV on Fe)", "starting_structure": "a calculated one from the Open Quantum Materials Database"}, "values": {"electron_mass_mₑ": 4.2, "electron_masses_by_direction_mₑ": {"along b": 3.1, "at 7° from c": 3.6, "at 7° from the normal to the bc plane": 8.7}, "electron_density_of_states_mass_mₑ": 4.8, "effective_density_of_conduction_states_at_300_K_per_cm3": 2.6e+20, "distance_to_the_next_conduction_band_of_its_spin_eV": 1.47, "hole_mass_mₑ": 2.5, "hole_masses_by_direction_mₑ": {"at 16° from the normal to the ab plane": 1.7, "along b": 1.8, "at 16° from a": 32}, "hole_density_of_states_mass_mₑ": 3.9, "effective_density_of_valence_states_at_300_K_per_cm3": 2e+20, "distance_to_the_next_valence_band_of_its_spin_eV": 0.89}, "ground_state": {"method": "r²SCAN+U", "program": "dft", "energy_above_hull_meV_per_atom": 38, "magnetic_order": "antiferromagnetic", "kind_of_order_is_decided_in_this_method": false}, "notes_on_the_results": {"notes": ["The gap of these bands, 0.47 eV, is well under HSE06's, 1.56, but HSE06 can overstate the gaps of such compounds, so either may be the nearer.", "The real crystal may be a metal, without these band edges.", "The magnetic cell is twice as large as the crystal's primitive cell. That folds the bands, so the next band can be the same one, brought from another wavevector.", "The remaining notes are on the crystal's structure and ground state.", "The magnetic order is undecided, since the lowest states are too close to rank with confidence.", "The gap depends on the order: in r²SCAN+U and on the same k-points, another state, with a net moment of 4.0 μB per formula unit, has a gap that is 0.23 eV narrower."], "on_the_method": {"known_error": "We have no test on magnets or on bands as narrow as its electrons', whose masses depend strongly on the functional and the U, and whose real carriers often hop as small polarons."}}, "run_times": {"this_property": ["r²SCAN+U single point with band energies, 6 runs (24 atoms, 160 k-points, spin-polarised): from 22 s (bands at 1 k-point) to 3.1 min (bands at 320 k-points) on 16 vCPUs, summing to 9.8 min.", "BoltzTraP2, band interpolation and Boltzmann transport (24 atoms, 4 bands, 421 irreducible k-points): 8 s on 4 vCPUs (AMD EPYC).", "Together these used 2.6 vCPU-hours."]}}